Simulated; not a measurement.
{"fragment": "CN", "formula": "CN", "face": "NiAl(100)", "about": "Part of a network of reactions for the thermal atomic layer deposition of NiAl on itself. The slab was cut from the crystal at rev-vdW-DF2's lattice (a = 2.881 Å), and is 8.6 Å thick, with its lowest 57% of atoms held and Al outermost. In rev-vdW-DF2 its surface energy is 26% above that of the lowest face that was tried, (110), at chemical potentials midway between those of the film's equilibria with its two neighbouring solids. In rev-vdW-DF2's tests of this slab with Cl, CO and an adatom, a finer k-mesh than the energies' moved an energy of adsorption by up to 0.02 eV (1.4%), a wider cell (where the site was the same) by 0.007 eV (0.4%), and more held layers by 0.03 eV (1.9%), where the percentages are of those energies' mean size.", "method": "Plane-wave PAW DFT. rev-vdW-DF2 made the structures and vibrations, from starts that learned potentials proposed, and r²SCAN+rVV10, optB88-vdW and RPBE are single points on those structures. optB88-vdW is close kin to rev-vdW-DF2, so their agreement shows little, and RPBE has no dispersion, so it binds large fragments too weakly. A star marks what is adsorbed. Each fragment is alone in its cell on a clean face, where a film that grows is crowded and rough. Energies are electronic, with no zero-point energy unless they say so. The slab is Al48Ni36, with its lowest 48 atoms held, in a cell of 1.00 nm² by 25 Å, with a dipole correction. Its k-mesh is 2×2 shifted for structures and 3×3 shifted for energies, which are extrapolated from a Gaussian smearing of 0.2 eV. Each energy had a search for lower electronic states. rev-vdW-DF2's also tested for a magnet, and the other methods have spin only where it found one. Free molecules and solids were relaxed in rev-vdW-DF2 too, in cells and meshes of their own, and each method has one cutoff for them and the slab. Atoms count as bonded within 1.22 times the sum of their covalent radii plus 0.1 Å, and hollows of different stacking aren't told apart. Wavenumbers are with the slab held still, so by the reduced mass the stretch of a bond to one of its atoms is too low, by up to about half where that atom is much the lighter.", "search": "The learned potential PET-MAD relaxed 40 starts, which were made by docking it at random sites. It then tried 16 changes to the lowest. Another learned potential relaxed 48 more starts. DFT relaxed 4 of the proposed structures.", "known_errors": ["Against 9 binding energies of H, O and small molecules on Ru, Rh and Ir, derived from measurements, the mean absolute error was 0.33 eV (29% of the mean size) in rev-vdW-DF2, 0.49 (43%) in r²SCAN+rVV10, 0.33 (29%) in optB88-vdW and 0.29 (25%) in RPBE. In rev-vdW-DF2, all of them were too strong. RPBE's error is mostly that of NH₃ and two alkanes, which it binds too weakly or not at all. In rev-vdW-DF2, 7 differences between them of over 0.2 eV (0.61 on average) were 25% off, and 100% had the right sign. So rev-vdW-DF2 missed our pass mark (0.2 eV and 25%, with differences under 50% off and 85% right in sign). Trends between faces are barely tested. No measured case had a halogen, a precursor or a large ligand, or was on Mo or a compound.", "A random 75 early fragments were searched again, about three times as hard and from another seed. In rev-vdW-DF2 that found a state over 0.1 eV lower (3% of a mean formation energy) in 6 of them, by at most 0.8 eV. The larger ones among them had had about 50 to 65 starts on PET-MAD, where later ones have 112."], "formation_energy_eV": {"reaction": "CH4(g) + NH3(g) → CN* + 3.5 H2(g)", "rev-vdW-DF2": 1.48, "r²SCAN+rVV10": 1.74, "optB88-vdW": 1.31, "RPBE": 2.19, "range": "0.88 eV, 52% of their mean size (0.43 eV without RPBE)", "signs": "agree"}, "in_rev-vdW-DF2": {"bonded": "C to 2 Al and 1 Ni; N to 2 Al", "bonds_to_the_slab_Å": {"C1–Al(s)": [1.99, 1.99], "C1–Ni(s)": [2.24], "N2–Al(s)": [1.91, 1.91]}, "own_bonds_Å": {"C1–N2": 1.36}, "bader_charge_e": -2.53, "bader_charges_e": {"C1": -0.83, "N2": -1.69}, "work_function_eV": {"clean": 4.22, "with_it": 4.33}, "d_band_centre_of_the_bonded_atoms_when_clean_eV": -1.98, "largest_move_of_a_slab_atom_Å": 0.22, "wavenumbers_cm-1": "269 334 491 514 620 1136", "poses_and_their_eV_above_it_on_the_structures_mesh": [["C to 2 Al and 1 Ni; N to 2 Al", 0.0], ["C to 2 Al; N to 1 Al", 0.22], ["C to 1 Al", 0.44]], "structure_Å": "C1 0.00 0.00 0.86; N2 -1.13 0.75 0.93; Ni(s) -0.42 0.28 -1.32; Al(s) -0.03 -1.84 0.10; Al(s) 1.69 0.74 0.10; Al(s) -2.62 -0.04 0.03; Al(s) -0.97 2.43 0.03"}, "run_times": ["a search for a fragment's poses with the learned potential PET-MAD (86 atoms): 117 s on 16 vCPUs (AMD EPYC).", "relaxations with a learned potential, and not DFT (86 atoms): 5 s on one shared H100.", "rev-vdW-DF2 relaxation of a slab, 5 runs (84 to 86 atoms): 46 to 124 s each on 16 vCPUs (Intel Xeon).", "rev-vdW-DF2 single point on a slab, with a search for lower electronic states, 3 runs (84 to 86 atoms): 25 to 516 s each on 16 vCPUs (AMD EPYC, Intel Xeon).", "r²SCAN+rVV10 single point on a slab, with a search for lower electronic states, 2 runs (84 to 86 atoms): 214 to 535 s each on 16 vCPUs (Intel Xeon).", "optB88-vdW single point on a slab, with a search for lower electronic states, 2 runs (84 to 86 atoms): 37 to 105 s each on 16 vCPUs (AMD EPYC, Intel Xeon).", "RPBE single point on a slab, with a search for lower electronic states, 2 runs (84 to 86 atoms): 52 to 58 s each on 16 vCPUs (Intel Xeon).", "rev-vdW-DF2 force constants of an adsorbate by finite differences in the DFT code (86 atoms): 239 s on 16 vCPUs (Intel Xeon)."]}